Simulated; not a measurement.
{"formula": "TiO(IO3)2", "space_group": "Cmc2_1", "property": "dielectric response", "method": {"name": "r²SCAN perturbation theory for the field, and r²SCAN+rVV10 finite displacements for the vibrations, at 0 K", "program": "dft", "known_error": "In our tests against measurements, in r²SCAN, electronic permittivities under 5, in transition metals' compounds, were typically 10% off (4 crystals), and static ones under 20 were 4% off (85, mostly measured at room temperature)."}, "notes": ["The indices and the reflectance, at normal incidence, hold well below the gap and above the vibrations, and the polarisability is by Clausius and Mossotti's relation. A single permittivity is a mean over directions, and the single index and the reflectance follow from the mean electronic permittivity. The principal indices are listed lowest first, and the birefringence is their spread.", "Tensors have x along a and y in the plane of a and b, and a Born tensor is that of the atom at its site's listed position, with a row for each direction of the field. An element's sites are numbered in the structure's order.", "The listed frequencies are harmonic, at Γ and transverse, with each degenerate set given once. Stability away from Γ wasn't calculated.", "The static permittivity is for a cell that keeps its shape, so it leaves out any part from a piezoelectric strain.", "The values leave out spin–orbit coupling.", "The remaining notes are on the crystal's structure and ground state.", "The gap in r²SCAN+rVV10 is typically 20 to 30% too narrow, by our tests."], "structure": {"cell": {"a": 10.173, "b": 8.062, "c": 7.186}, "sites": [["Ti", "4a", 0, 0.0054, 0], ["I", "8b", 0.2416, 0.3062, 0.2344], ["O", "4a", 0, 0.0752, 0.2328], ["O", "8b", 0.1369, 0.1678, 0.5429], ["O", "8b", 0.1378, 0.1701, 0.9266], ["O", "8b", 0.1695, 0.4918, 0.7356]], "relaxed_in": "r²SCAN+rVV10", "starting_structure": "a calculated one from the Materials Project"}, "values": {"static_permittivity": 15.9, "electronic_permittivity": 4.58, "ionic_permittivity": 11.3, "refractive_index": 2.14, "principal_refractive_indices": [1.985, 2.127, 2.296], "birefringence": 0.312, "reflectance_below_the_gap": 0.132, "electronic_polarisability_Å3_per_formula_unit": 19.1, "static_permittivity_tensor": [[14.3, 0, 0], [0, 10.6, 0], [0, 0, 22.6]], "electronic_permittivity_tensor": [[3.94, 0, 0], [0, 4.52, 0], [0, 0, 5.27]], "born_charges_e": [{"site": "Ti", "mean": 6.02, "tensor": [[6.03, 0, 0], [0, 4.4, -0.36], [0, -0.72, 7.62]]}, {"site": "I", "mean": 4.65, "tensor": [[3.58, 0.59, -0.03], [-0.06, 4.89, -0.06], [0.16, 0.02, 5.47]]}, {"site": "O1", "mean": -2.95, "tensor": [[-1.53, 0, 0], [0, -1.31, -0.15], [0, -0.26, -6.01]]}, {"site": "O2", "mean": -2.26, "tensor": [[-2.49, -1.38, -0.52], [-0.9, -1.64, 0.05], [-1.17, -0.45, -2.64]]}, {"site": "O3", "mean": -2.31, "tensor": [[-2.46, -1.29, 0.67], [-0.82, -1.56, -0.01], [1.39, 0.53, -2.92]]}, {"site": "O4", "mean": -1.62, "tensor": [[-0.88, -0.6, 0], [0.06, -3.24, 0], [0, -0.01, -0.72]]}], "infrared_active_frequencies_cm-1": [60, 89, 95, 121, 123, 126, 135, 137, 150, 177, 200, 218, 219, 236, 237, 261, 261, 273, 291, 306, 317, 330, 346, 357, 361, 371, 376, 383, 419, 423, 460, 470, 532, 631, 654, 692, 694, 746, 772, 775, 784, 851, 880], "permittivity_that_each_adds": [0.04, 0.02, 0.01, 0.38, 0.02, 0.0, 0.08, 0.14, 0.03, 0.02, 1.18, 0.75, 0.16, 3.21, 0.03, 0.1, 0.0, 0.48, 0.04, 0.27, 0.56, 0.01, 0.45, 0.78, 0.02, 0.0, 0.04, 0.01, 0.02, 0.01, 0.07, 0.35, 1.18, 0.2, 0.02, 0.32, 0.01, 0.0, 0.0, 0.28, 0.0, 0.0, 0.0], "other_optical_frequencies_cm-1": [68, 81, 146, 161, 208, 252, 279, 291, 326, 376, 467, 589, 684, 858], "highest_polar_longitudinal_frequency_cm-1": 883}, "ground_state": {"method": "r²SCAN+rVV10", "program": "dft", "energy_above_hull_meV_per_atom": 8, "magnetic_order": "none"}, "notes_on_the_results": {"notes": ["Of the 11.3 that the ions add to the mean permittivity, 3.21 comes from the vibration at 236 cm⁻¹ (kinetic energy 54% Ti and 45% O), 1.18 from that at 532 cm⁻¹ (92% O) and 1.18 from that at 200 cm⁻¹ (81% O and 19% I). The lowest vibration that adds 0.1 or more is at 121 cm⁻¹ (60% I, 27% O and 13% Ti), and adds 0.38. The polar vibrations' mean frequency, weighted by what each adds and taken over inverse squares, is 248 cm⁻¹. That leaves out those under 121 cm⁻¹, which together add only 0.07.", "The lowest optical vibration's kinetic energy is 75% I and 25% O, and the highest one's 91% O."]}, "run_times": {"this_property": ["r²SCAN+rVV10 finite-difference Γ-point phonons with their ground state (20 atoms, 60 k-points): 5.1 min on 16 vCPUs (Intel Xeon).", "r²SCAN DFPT permittivity and Born charges with their ground state (20 atoms, 60 k-points, further k-points of its own for the field's response): 39 s on 16 vCPUs (AMD EPYC).", "Together these used 91 vCPU-minutes."]}}